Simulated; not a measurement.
{"formula": "OsP2", "space_group": "Pnnm", "property": "an insulator's gap by self-consistent GW, with excitons in the screening", "method": {"name": "QSGW with the vertex, starting from the crystal as relaxed in r²SCAN", "program": "VASP 6.6.1; our DFT code", "as_run": ["QSGW with the vertex, by VASP on top of our DFT code's G₀W₀, on the structure that r²SCAN relaxed in our DFT code, without spin–orbit coupling or phonons. Starting from HSE06, the levels and orbitals are iterated in both G and the screening, first plainly and then with the attraction between electrons and holes in the screening."], "by_quantity": ["band gap, least direct gap: QSGW with the vertex"], "in_general": "Quasiparticle self-consistent GW, with a vertex that adds the attraction between electrons and holes to its screening, and so removes most of plain QSGW's excess. A like method missed measured gaps by 0.3 eV on average over 101 crystals (Großmann and colleagues, 2025). Spin–orbit coupling and phonons, which both narrow gaps, are left out. Our DFT code calculates the first step and VASP the further cycles. Our own scripts extrapolate the first step in plane waves and k-points, add the cycles' change, corrected for their coarse mesh, and interpolate onto denser bands."}, "notes": ["QSGW with the vertex, by VASP on top of our DFT code's G₀W₀, on the structure that r²SCAN relaxed in our DFT code, without spin–orbit coupling or phonons. Starting from HSE06, the levels and orbitals are iterated in both G and the screening, first plainly and then with the attraction between electrons and holes in the screening.", "The attraction between electrons and holes makes the electrons screen more strongly, and that is what narrows the gap."], "values": {"band_gap_by_QSGW_with_the_vertex_in_eV": 1.3, "least_direct_gap_by_QSGW_with_the_vertex_in_eV": 1.64}, "structure": {"cell": {"a": 5.101, "b": 5.909, "c": 2.943}, "sites": [["Os", "2a", 0, 0, 0], ["P", "4g", 0.1633, 0.3729, 0]], "relaxed_in": "r²SCAN", "starting_structure": "a measured one from the Crystallography Open Database"}, "notes_on_the_results": {"notes": ["Band gap by QSGW with the vertex: 1.30 eV, indirect, from a point near k = (0, 0.37, 0.19) to a point near k = (0, 0, 0.17). The least direct gap is 1.64 eV, at a point near k = (0, 0.23, 0.19). Here k is in the reciprocal axes of the conventional cell.", "Between the two edge states HSE06 gives a gap of 1.41 eV, one step of GW from it gives 1.33, QSGW gives 1.39 and QSGW with the vertex gives 1.30.", "Spin–orbit coupling narrows r²SCAN's gap by 0.03 eV, which isn't included."], "on_the_method": {"caveats": ["The vertex's step is from 16 k-points, with 18 filled bands and 34 empty ones. The numerical error is about ±0.22 eV, its largest part from the wide broadening with which the cycles were run."], "uncertainty_of_the_calculation": {"band gap": "0.22 eV"}}}, "run_times": {"this_calculation": ["Our DFT code, G₀W₀@HSE06 quasiparticle energies with their ground state (6 atoms, 64 k-points, 227 bands, 100 eV screening cutoff): 56 s on 4 vCPUs (Intel Xeon).", "Our DFT code, G₀W₀@HSE06 quasiparticle energies with their ground state (6 atoms, 128 k-points, 227 bands, 100 eV screening cutoff): 28 s on 16 vCPUs (Intel Xeon).", "Our DFT code, G₀W₀@r²SCAN quasiparticle energies with their ground state, 4 runs (6 atoms, 6 k-points): from 7 s (227 bands, 100 eV screening cutoff) to 58 s (1,637 bands, 400 eV screening cutoff) on 4 vCPUs (Intel Xeon), summing to 94 s.", "Our DFT code, r²SCAN single point with band energies, 2 runs (6 atoms, 270 k-points): 7 s (bands at 4 k-points) and 8 s (bands at 36 k-points) on 4 vCPUs (Intel Xeon).", "Our DFT code, r²SCAN+SOC single point with band energies (6 atoms, 168 k-points, with a search for the band edges over many further k-points): 6 s on 16 vCPUs (AMD EPYC)."]}}